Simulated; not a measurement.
{"formula": "AlCrTaO6", "space_group": "P4_2nm", "property": "surface energy and band edges", "of": {"face": "(1 1 0)", "termination": "3 O, with Al2Cr2Ta2O6 at 1.27 Å beneath it as cut"}, "method": {"name": "r²SCAN on a slab, with HSE06 for the band edges that are marked so", "program": "dft", "known_error": "Magnets with a gap are untested, and on ten faces of other crystals ionisation energies were on average 0.8 eV too low in r²SCAN and 0.4 eV off in HSE06, and up to 1.7 and 1.1 too low."}, "notes": ["The slab was started in the crystal's magnetic order, and no other was tried at the face.", "The moments are sizes, for each element's outermost atoms, however deep those lie. Each is within a sphere whose radius is about 0.4 of its atom's shortest bond, so a change in that bond at the face changes the value by that alone.", "The cut breaks 3.5 Al–O (1.90 Å), 3.5 Cr–O (1.90 Å) and 3.5 Ta–O (1.98 Å) bonds per nm², for the two new faces together.", "The slab's atoms weren't shaken in DFT, so any distortion that orders the orbitals at the face may have been missed. In our tests with a U on six faces whose ions have a choice of orbitals, shaking lowered two surface energies, by 12 and 23%.", "The slab is bare and stoichiometric. A learned potential (PET-OMat) chose its cut and starting positions, from which r²SCAN relaxed it, with its middle held. A reconstruction may have been missed.", "The values leave out spin–orbit coupling.", "The remaining notes are on the crystal's structure and ground state.", "r²SCAN can choose the wrong magnetic order, or give one to a crystal that really has none."], "caution": "Some of these results are doubtful; see the notes after them.", "structure": {"cell": {"a": 4.516, "c": 8.828}, "sites": [["Al", "2a", 0, 0, 0], ["Cr", "2a", 0, 0, 0.331], ["Ta", "2a", 0, 0, 0.6618], ["O", "4c", 0.1904, 0.1904, 0.1652], ["O", "4c", 0.2021, 0.2021, 0.8368], ["O", "4c", 0.2028, 0.2028, 0.4968]], "relaxed_in": "r²SCAN", "starting_structure": "a calculated one from the Alexandria database", "slab": {"atoms": 108, "thickness_A": 19.2, "surface_cell": {"a": 6.39, "b": 8.83, "gamma": 90.0}}}, "values": {"surface_energy_J_per_m2": 0.86, "ionisation_energy_eV": 6.66, "electron_affinity_eV": 6.45, "ionisation_energy_hse06_eV": 7.81, "electron_affinity_hse06_eV": 6.11, "gap_at_face_eV": 0.21, "tensile_surface_stress_averaged_over_directions_N_per_m": 1.4, "outer_atoms_move_out_from_slab_middle_A": {"O": {"least": -0.06, "greatest": 0.04}}, "moment_within_spheres_of_topmost_atoms_μB": {"Cr": {"least": 0.88, "greatest": 2.29}}, "their_moment_within_spheres_in_the_crystal_μB": {"Cr": 1.73}}, "ground_state": {"method": "r²SCAN", "program": "dft", "energy_above_hull_meV_per_atom": 63, "magnetic_order": "ferromagnetic"}, "notes_on_the_results": {"notes": ["The surface stress isn't converged with thickness: a thinner slab gives 1.9 N/m.", "In r²SCAN+U (U = 1 eV on Cr) the crystal has a gap of 0.41 eV. Here it's relaxed and cut without the U, which our slabs keep only for closed shells, or for magnets with a clear gap. The slab's d or f electrons may still have settled in other orbitals than the crystal's, which isn't checked directly.", "The remaining notes are on the crystal's structure and ground state.", "The gap depends on the magnetic order: on the k-points of the final runs in r²SCAN, an order with opposed spins at +4.9 meV per Cr has a gap about 0.3 eV wider than the given order's.", "Without a U, the gap in r²SCAN of a compound with moments on an open d shell can be several times too narrow."]}, "run_times": {"this_property": ["The learned potential PET-OMat, first guess at the structure, which DFT may not use (18 atoms): 12 s on 4 vCPUs (AMD EPYC).", "The learned potential PET-OMat, screening and relaxations of candidate slabs, 4 runs: from 49 s (at most 96 atoms, 1 face) to 3.3 min (at most 96 atoms, 10 faces) on 16 vCPUs, summing to 8.2 min.", "r²SCAN relaxation in a fixed cell, 8 runs (spin-polarised, cell with vacuum): from 99 s (54 atoms, 15 k-points, 6 steps) to 17 min (90 atoms, 32 k-points, 8 steps) on 16 vCPUs (Intel Xeon), summing to 56 min.", "r²SCAN single point, 13 runs (spin-polarised): from 49 s (72 atoms, 6 k-points, cell with vacuum) to 22 min (90 atoms, 84 k-points, cell with vacuum) on 16 vCPUs (Intel Xeon), summing to 79 min.", "r²SCAN single point, 3 runs (18 atoms, spin-polarised): from 68 s (224 k-points) to 2.2 min (220 k-points) on 4 vCPUs (Intel Xeon), summing to 5.3 min.", "r²SCAN single point with band energies (108 atoms, 20 k-points, bands at 16 k-points, spin-polarised, cell with vacuum): 5.5 min on 16 vCPUs (Intel Xeon).", "r²SCAN single point with band energies, 2 runs (18 atoms, bands at 1 k-point, spin-polarised): 25 s (75 k-points) and 37 s (128 k-points) on 4 vCPUs (Intel Xeon).", "HSE06 single point with band energies (18 atoms, 75 k-points, bands at 5 k-points, spin-polarised): 78 s on 16 vCPUs (Intel Xeon).", "HSE06 single point, 3 runs (spin-polarised, cell with vacuum): from 7.2 min (72 atoms, 6 k-points) to 13 min (54 atoms, 15 k-points) on 16 vCPUs (Intel Xeon), summing to 30 min.", "Together these used 48 vCPU-hours.", "These runs were for 3 cuts of its faces together."]}}